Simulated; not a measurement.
{"formula": "SrBiO2Br", "space_group": "Cmcm", "property": "point defect", "of": {"defect": "O vacancy"}, "method": {"name": "DD-RSH-CAM supercell at one k-point, with the atoms held where r²SCAN left them after a search in PBEsol, and corrected for its size", "program": "VASP 6.6.1, with our DFT code for the band gap and the permittivities, and pydefect 0.10.1 for the correction", "known_error": "Seven anion vacancies' levels were 0.2 eV from measured ones on average."}, "notes": ["Charges from +2 to −2 were calculated, in a supercell of 60 atoms whose images lie 11.3 Å apart. There, at one mean-value k-point, away from Γ, VASP relaxed eleven defect structures with PBEsol, and then, with r²SCAN, the best at each charge that the defect held. A relaxation stops, often at its first step in the second functional, once it is predicted to gain under 4 meV more in the first or 8 meV in the second, and that gain is counted. One that runs out of steps may have up to 50 meV left. The size correction (after Kumagai and Oba) uses a static permittivity of 9.1 to 16.6 by axis.", "The remaining notes are on the crystal's structure and ground state.", "With spin–orbit coupling a gap in r²SCAN is usually too narrow, so it needn't be nearer the real one than the gap without."], "caution": "Some of these results are doubtful; see the notes after them.", "structure": {"cell": {"a": 5.8, "b": 12.925, "c": 5.674}, "sites": [["Sr", "4c", 0, 0.1029, 0.25], ["Bi", "4c", 0, 0.4217, 0.25], ["O", "8e", 0.268, 0, 0], ["Br", "4c", 0, 0.7555, 0.25]], "relaxed_in": "r²SCAN", "starting_structure": "a measured one from the Crystallography Open Database"}, "values": {"host_band_gap_eV": 5.27, "stable_charges": [2, 0, -1, -2], "further_charges_may_be_stable": true, "transition_levels": [{"charges": "+2/0", "above_valence_band_eV": 2.76, "below_conduction_band_eV": 2.51}, {"charges": "0/-1", "above_valence_band_eV": 4.51, "below_conduction_band_eV": 0.76}, {"charges": "-1/-2", "above_valence_band_eV": 4.91, "below_conduction_band_eV": 0.36}]}, "ground_state": {"method": "r²SCAN", "program": "our DFT code", "energy_above_hull_meV_per_atom": 0, "magnetic_order": "none"}, "notes_on_the_results": {"notes": ["VASP then ran DD-RSH-CAM on five of the defect's structures and on the perfect cell, with the atoms held. Those are the states that were stable in r²SCAN or might become so, and the hybrid hasn't tested any other charge. The valence-band top is the perfect cell's highest level, moved by r²SCAN's step from its k-point to the true top, and the gap of 5.3 eV is DD-RSH-CAM's by our DFT code. These values leave out spin–orbit coupling, which narrows the ground state's gap by 0.23 eV. DD-RSH-CAM's share of exact exchange falls from 100% at short range to 24% at long range, which is the inverse of the crystal's electronic permittivity, and is half way between at 0.4 Å.", "As the Fermi level rises through the gap, the defect's charge goes from +2 to 0, then −1, then −2. (+2/0) lies 2.76 eV above the valence-band top and 2.51 eV below the conduction-band bottom. It takes more than one electron at once, but there the charge +1 lies 0.05 eV higher, so near that a negative U isn't shown. (0/−1) lies 4.51 eV above the valence-band top and 0.76 eV below the conduction-band bottom. (−1/−2) lies 4.91 eV above the valence-band top and 0.36 eV below the conduction-band bottom.", "Counting from the valence-band top, the study from r²SCAN's energies, in HSE06's gap of 4.3 eV, has (+2/0) at 2.06 eV; (0/−1) at 3.91 eV. That puts (+2/0) 2.19 eV and (0/−1) 0.34 eV below HSE06's conduction-band bottom.", "At a charge of +2, its 2 nearest Bi (at first 2.20 Å away) move about 0.25 Å outwards, and its 2 nearest Sr (at first 2.49 Å away) move about 0.25 Å outwards. At a charge of 0, its 2 nearest Bi (at first 2.20 Å away) move about 0.15 Å inwards, and its 2 nearest Sr (at first 2.49 Å away) move about 0.15 Å outwards. At a charge of −1, with one unpaired electron and 67% of the atoms' spin on two Bi, its 2 nearest Bi (at first 2.20 Å away) move about 0.15 Å inwards, and its 2 nearest Sr (at first 2.49 Å away) move about 0.1 Å outwards. At a charge of −2, its 2 nearest Bi (at first 2.20 Å away) move about 0.3 Å inwards, and its 2 nearest Sr (at first 2.49 Å away) move about 0.1 Å outwards.", "In the study in r²SCAN, the last electron at a charge of −2 is bound hardly more deeply, if at all, than one that traps itself in the perfect crystal, which gains 0.17 eV with its self-interaction avoided. So it may belong or pass to the host, and that charge may not be stable. In our tests on nine oxides of Zn, Cd or main-group metals, DD-RSH-CAM's gap was always wider than the measured one, by 0.7 eV on average. So this gap may be too wide, and levels may lie nearer one edge or both than is given.", "The remaining notes are on the crystal's structure and ground state.", "Without spin–orbit coupling, a wide gap in r²SCAN of an oxide of Bi is typically within about 10% of the measured edge of absorption."]}, "run_times": {"this_property": ["Our DFT code, r²SCAN DFPT permittivity and Born charges with their ground state (10 atoms, 48 k-points, further k-points of its own for the field's response): 11 s on 16 vCPUs (AMD EPYC).", "Our DFT code, RPA@r²SCAN dielectric matrix at one q-point with its ground state (10 atoms, 4 k-points, 887 empty bands, 150 eV screening cutoff): 32 s on 16 vCPUs (Intel Xeon).", "Our DFT code, DD-RSH-CAM single point (10 atoms, 36 k-points): 38 s on 16 vCPUs (Intel Xeon).", "Our DFT code, DD-RSH-CAM's screened stand-in single point with band energies (10 atoms, 36 k-points, bands at 2 k-points): 49 s on 16 vCPUs (Intel Xeon).", "Our DFT code, r²SCAN single point (10 atoms, 48 k-points): 7 s on 4 vCPUs (AMD EPYC).", "Our DFT code, HSE06 single point with band energies (10 atoms, 36 k-points, bands at 2 k-points): 43 s on 16 vCPUs (Intel Xeon).", "Our DFT code, r²SCAN single point with band energies (10 atoms, 90 k-points, bands at 4 k-points): 9 s on 4 vCPUs (Intel Xeon).", "Our DFT code, r²SCAN DFPT Γ-point phonons, permittivity and Born charges with their ground state (10 atoms, 48 k-points, further k-points of its own for the field's response): 22 s on 16 vCPUs (AMD EPYC).", "pydefect, finite-size charge corrections, 17 runs: 2 to 3 s each on 4 vCPUs, summing to 38 s.", "Its runs, timed or not, include those on the perfect crystal, and the semilocal search for the defect's structures."]}}